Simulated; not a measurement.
{"material": "amorphous B₆₂N₂₉C₉ at 3.236 g/cm³", "family": "covalent amorphous films", "design": {"base": "B", "second": "N", "second_percent": 29, "third": "C", "third_percent": 9, "fourth": null, "fourth_percent": 0, "packing": 102}, "nominal_atomic_percent": {"B": 62.0, "C": 9.0, "N": 29.0}, "method": "One cell of this glass, which learned potentials quenched from the melt and DFT then relaxed. One cell's values scatter about the glass's. Springs hindered gas molecules from forming while it was hot, and where there is Si they also hinder any O from bonding to C or H. The density is an input. So fast a quench leaves far more dangling bonds than a real film has, and the composition may really crystallise or unmix. VASP then calculated the cells in r²SCAN+rVV10 at one k-point, without spin. A cell counts as relaxed if no force is over 0.15 eV/Å. A learned potential proposes how the ions follow a strain or a field, and directions in which it slides are pinned. That can leave one cell's modulus a fifth too high. The moduli are Voigt's averages, an upper bound. Neighbours are counted within 0.4 Å of the sum of their covalent radii but not across four-membered rings, and their means are over the atoms other than hydrogen. The mean bond length averages each kind of bond's median, and leaves out bonds to hydrogen. The formation energy is from the elements' crystals and molecules, whose runs had their own cutoff and k-meshes, with no correction. The electrons' responses are plain r²SCAN's. The spectrum is of independent electrons on a finer mesh, with the empty bands raised by HSE06's shift. The index is at 633 nm, from ε∞ in a finite field, with that spectrum's dispersion. A defect's absorption can pull a cell's index below √ε∞.", "check_against_measurements": {"summary": "Against measurements on deposited films, at their measured densities, this method's mean error, and its root-mean-square error in a change, were: Young's modulus 15% high and 31% (9 cases, and 4 with no value); index 31% high and 76% (10 cases, and 7 with no value); dielectric constant κ 4% low and 23% (13 cases, and 1 with no value). Over amorphous materials of all sorts, they were 1% high and 2% for 50 bond lengths, and 1% high and 13% for 53 coordination numbers. The index did no better than predicting no change. No formation energy or thermal conductivity was compared.", "properties": {"Young's modulus": {"bar": "missed, with an error in a change of 31%, against a bar of 22% and 143% for predicting no change", "least_change_taken_as_resolved": "37%"}, "dielectric constant κ": {"bar": "missed, with an error in a change of 23%, against a bar of 15% and 40% for predicting no change", "least_change_taken_as_resolved": "27%"}, "mean bond length": {"bar": "missed, with an error in a change of 2.7% among films, against a bar of 2% and 22% for predicting no change", "least_change_taken_as_resolved": "4%"}, "mean coordination number": {"bar": "missed, with an error in a change of 13% (15% among films), against a bar of 10% and 69% for predicting no change", "least_change_taken_as_resolved": "17%"}}, "failed": {"refractive index": "an error in a change of 76%, against a bar of 3.5% and 18% for predicting no change"}}, "atoms_in_the_cell": {"B": 61, "C": 9, "N": 29}, "density_g_per_cm3": 3.236, "youngs_modulus_gpa": 687.133, "mean_coordination": 4.485, "mean_bond_length_angstrom": 1.612, "formation_energy_ev_per_atom": -0.338, "pressure_gpa": 26.681, "bulk_modulus_gpa": 375.218, "shear_modulus_gpa": 287.555, "hse06_gap_between_levels_at_gamma_ev": 1.013, "failures": ["It gave no response to a field. The electrons didn't reach self-consistency."], "structure_from_the_learned_potential": {"cubic_cell_side_angstrom": 8.445, "positions_angstrom": {"B": [[7.444, 1.702, 2.457], [7.39, 6.798, 3.938], [6.724, 2.689, 4.405], [6.375, 3.031, 2.735], [1.504, 0.304, 1.36], [5.607, 1.373, 0.972], [7.266, 6.665, 1.481], [0.622, 1.598, 1.853], [0.644, 3.445, 3.973], [6.522, 0.303, 2.845], [3.855, 1.976, 2.791], [6.165, 4.272, 8.012], [4.457, 5.966, 8.43], [0.488, 1.051, 0.158], [5.355, 4.31, 5.571], [7.657, 4.309, 5.996], [1.124, 1.763, 7.191], [0.864, 7.542, 2.511], [3.759, 3.878, 7.311], [1.446, 0.502, 3.139], [5.406, 1.542, 4.968], [3.828, 0.475, 2.023], [7.488, 1.197, 0.882], [5.883, 5.498, 1.907], [7.639, 3.654, 1.777], [2.096, 5.723, 7.828], [0.442, 0.885, 4.685], [2.647, 3.068, 2.684], [3.991, 5.02, 3.598], [1.603, 5.935, 4.261], [2.021, 3.532, 0.439], [0.697, 5.56, 5.836], [5.858, 6.298, 4.313], [3.698, 7.851, 5.961], [0.885, 5.262, 1.744], [5.558, 2.026, 6.852], [3.092, 7.767, 0.062], [7.235, 5.057, 3.963], [0.618, 7.438, 0.339], [2.752, 5.63, 1.766], [6.189, 7.545, 0.591], [8.23, 2.704, 6.195], [4.511, 7.186, 2.114], [7.63, 2.347, 8.167], [4.244, 0.16, 4.526], [4.33, 3.765, 1.292], [3.446, 1.687, 8.287], [1.411, 3.488, 7.078], [8.175, 5.067, 8.101], [2.814, 1.798, 6.581], [7.3, 0.27, 7.105], [6.246, 6.433, 6.755], [1.947, 7.802, 6.291], [4.203, 0.981, 6.035], [8.252, 7.737, 5.094], [5.01, 2.699, 3.786], [2.963, 3.826, 4.981], [2.097, 1.477, 4.406], [3.785, 6.112, 5.906], [4.461, 8.196, 7.522], [6.526, 7.76, 4.873]], "C": [[5.11, 2.581, 1.962], [1.602, 0.9, 5.931], [3.194, 0.587, 3.452], [4.964, 6.145, 3.095], [7.689, 8.287, 0.094], [7.114, 1.777, 6.871], [5.414, 8.41, 1.746], [0.303, 4.825, 4.591], [1.413, 2.902, 1.7]], "N": [[3.523, 5.437, 7.323], [4.913, 1.233, 8.051], [6.654, 4.063, 4.983], [7.053, 5.234, 7.16], [5.219, 3.565, 6.938], [2.902, 0.585, 0.854], [2.744, 3.323, 6.355], [5.257, 4.867, 0.663], [8.21, 2.286, 4.632], [1.062, 6.928, 5.415], [0.538, 3.858, 2.327], [3.611, 6.678, 1.072], [7.52, 3.705, 0.261], [2.061, 2.975, 4.098], [1.96, 5.019, 0.694], [7.698, 7.434, 2.646], [5.428, 7.016, 7.893], [3.44, 3.171, 0.178], [8.39, 6.007, 0.821], [1.001, 4.981, 7.135], [4.423, 3.848, 4.489], [1.559, 6.223, 2.749], [6.796, 4.544, 2.589], [5.786, 0.33, 4.22], [3.389, 4.42, 2.385], [2.924, 5.403, 4.749], [1.825, 7.251, 7.801], [5.298, 5.842, 5.667], [7.021, 7.647, 6.221]]}}, "structure_relaxed_by_dft": {"cubic_cell_side_angstrom": 8.445, "positions_angstrom": {"B": [[7.357, 1.725, 2.356], [7.379, 6.768, 3.93], [6.717, 2.685, 4.411], [6.346, 3.045, 2.746], [1.503, 0.298, 1.376], [5.479, 1.321, 0.994], [7.308, 6.749, 1.39], [0.669, 1.533, 2.056], [0.618, 3.445, 3.989], [6.529, 0.292, 2.812], [3.866, 1.947, 2.841], [6.155, 4.282, 8.006], [4.426, 5.96, 8.409], [0.818, 1.752, 0.398], [5.352, 4.315, 5.568], [7.604, 4.254, 6.047], [1.2, 1.777, 7.22], [0.867, 7.52, 2.513], [3.761, 3.889, 7.288], [1.474, 0.468, 3.175], [5.422, 1.51, 4.97], [3.834, 0.445, 2.013], [7.767, 1.086, 0.936], [5.882, 5.502, 1.875], [7.624, 3.679, 1.762], [2.086, 5.746, 7.811], [0.401, 0.893, 4.684], [2.648, 3.037, 2.693], [3.992, 5.01, 3.577], [1.587, 5.923, 4.228], [2.006, 3.536, 0.309], [0.673, 5.597, 5.802], [5.862, 6.291, 4.322], [3.632, 7.833, 5.919], [0.875, 5.24, 1.704], [5.6, 2.039, 6.887], [3.097, 7.776, 0.05], [7.236, 5.045, 3.957], [0.596, 7.399, 0.361], [2.742, 5.606, 1.751], [6.116, 7.509, 0.579], [8.24, 2.716, 6.252], [4.513, 7.147, 2.121], [7.669, 2.34, 8.298], [4.28, 0.072, 4.492], [4.31, 3.749, 1.281], [3.439, 1.692, 8.252], [1.432, 3.557, 7.07], [8.177, 5.073, 8.065], [2.855, 1.83, 6.474], [7.319, 0.219, 7.203], [6.232, 6.426, 6.74], [1.947, 7.821, 6.298], [4.185, 0.95, 6.02], [8.271, 7.773, 5.092], [5.053, 2.707, 3.821], [2.956, 3.839, 4.955], [2.054, 1.473, 4.509], [3.791, 6.132, 5.842], [4.437, 8.187, 7.502], [6.563, 7.76, 4.886]], "C": [[5.099, 2.541, 1.935], [1.527, 0.896, 5.97], [3.206, 0.536, 3.428], [4.977, 6.127, 3.091], [7.608, 8.183, 0.213], [7.156, 1.748, 6.993], [5.404, 8.387, 1.732], [0.292, 4.85, 4.544], [1.408, 2.853, 1.669]], "N": [[3.51, 5.447, 7.295], [4.908, 1.222, 8.038], [6.652, 4.07, 4.983], [7.04, 5.239, 7.143], [5.228, 3.558, 6.938], [2.902, 0.59, 0.867], [2.757, 3.352, 6.324], [5.241, 4.86, 0.652], [8.176, 2.294, 4.669], [1.053, 6.943, 5.39], [0.524, 3.841, 2.281], [3.599, 6.662, 1.081], [7.476, 3.728, 0.266], [2.033, 2.963, 4.102], [1.958, 5.004, 0.676], [7.698, 7.429, 2.644], [5.398, 7.001, 7.864], [3.443, 3.165, 0.155], [8.403, 5.994, 0.787], [0.988, 5.033, 7.092], [4.42, 3.838, 4.487], [1.549, 6.195, 2.716], [6.78, 4.546, 2.577], [5.814, 0.314, 4.204], [3.376, 4.392, 2.379], [2.915, 5.4, 4.712], [1.803, 7.272, 7.814], [5.285, 5.829, 5.66], [7.031, 7.657, 6.248]]}}, "run_times": ["melt and quenches on learned NEPs in LAMMPS, and an anneal on PET-MAD-S 1.6, 6 runs (99 to 101 atoms): 3,441 to 6,813 s each on 4 vCPUs (AMD EPYC, Intel Xeon).", "r²SCAN+rVV10 relaxation in VASP, 6 runs (99 to 101 atoms): 311 to 692 s each on 16 vCPUs (AMD EPYC, Intel Xeon).", "r²SCAN response to a field in VASP, with no result: 1,878 s on 16 vCPUs (AMD EPYC).", "r²SCAN+rVV10 elastic constants in VASP, 5 runs (99 to 101 atoms): 433 to 1,294 s each on 16 vCPUs (AMD EPYC, Intel Xeon).", "HSE06 levels in VASP, 4 runs (99 to 101 atoms): 45 to 54 s each on 16 vCPUs (AMD EPYC, Intel Xeon).", "r²SCAN optical spectrum in VASP, 4 runs (99 to 101 atoms): 162 to 211 s each on 16 vCPUs (AMD EPYC, Intel Xeon).", "r²SCAN response to a field in VASP, 3 runs (99 to 101 atoms): 348 to 476 s each on 16 vCPUs (AMD EPYC, Intel Xeon).", "r²SCAN+rVV10 force constants in VASP, with no result, 2 runs: 286 to 374 s each on 16 vCPUs (AMD EPYC).", "r²SCAN+rVV10 elastic constants in VASP, with no result: 173 s on 16 vCPUs (Intel Xeon).", "r²SCAN+rVV10 force constants in VASP (99 atoms): 458 s on 16 vCPUs (AMD EPYC)."]}